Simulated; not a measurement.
{"material": "amorphous SiO₂/largely crystalline HfO₂ with an oxide layer of 50% Sn and 50% Sr", "family": "dipole layers between amorphous silica and largely crystalline hafnia", "design": {"dopant": "Sr", "codopant": "Sn", "share": 50}, "added_cations_1e14_per_cm2": {"Sn": 3.63, "Sr": 3.63}, "method": "Learned potentials made this structure. NEP89 quenched the two films, and PET-MAD relaxed them, and then, with every mass set to 25 u, melted the middle of the stack at 5000 K, held it at 3200 K for 4.5 ps, cooled it to 1400 K in 9 ps and then to 100 K, and relaxed it. r²SCAN at 500 eV (PAW, Γ point, dipole correction) then relaxed it for up to 12 steps, towards 0.12 eV/Å. Atoms tagged 0 stayed where the potentials put them, and those tagged 2 moved as one body. The undoped stacks' and crystalline oxides' values were calculated beforehand in the DFT code, with the same PAW files. A threshold shift is the vacuum step of a blank, which is the same stack with a layer of HfO₂, less this stack's.", "check_against_measurements": "This method missed its check: for six elements, differences between mean shifts were 0.32 V off, where 0.25 was allowed and predicting no change gives 0.44. That supports a large change's direction, and not its size. The other quantities are unchecked. No measured shift was compared for Sn. Measured with Sr alone, in other stacks: the most negative of five caps of unknown dose (Kirsch et al., Applied Physics Letters, 2008), whose shifts were 0.25 to 0.6 V in size (Sivasubramani et al., VLSI Symposium 2007).", "limits": "There is no silicon channel, gate metal or fixed charge, and the layer was put at the interface by hand. The potentials have no explicit long-range electrostatics. PET-MAD's energies favour large dipoles more than r²SCAN's do, so it probably exaggerates differences between layers. The slab's free faces can set its gap. The melt's height is fixed by an assumed volume for each oxide, which the added thickness mostly repeats.", "note": "This is one small glass. Its step scatters from glass to glass by 0.6 to 1.2 V, depending on the layer, so only the mean of many is a prediction. A state's shares are as the DFT code divides it among the atoms, and another division would give other shares.", "zero_of_the_shifts": "The blank only adds HfO₂ to HfO₂, which should shift nothing, yet its vacuum step lies 0.26 ± 0.05 V from that of the stack with no layer, for an unknown cause. So the zero of these shifts is unsure by about that much, and those from the blank were mostly more negative than the measured ones.", "threshold_shift_of_all_cells_V": {"mean": -0.624, "standard_error": 0.077, "cells": 123, "mean_from_the_stack_with_no_layer": -0.378}, "r2SCAN": {"vacuum_step_hafnia_less_silica_eV": -0.801, "slab_gap_eV": 3.333, "highest_filled_state_shares": {"O": 0.95, "Si": 0.01, "Hf": 0.01, "Sr": 0.02, "Sn": 0.02}, "lowest_empty_state_shares": {"O": 0.62, "Si": 0.02, "Hf": 0.05, "Sr": 0.04, "Sn": 0.28}, "threshold_shift_V": -0.792, "largest_force_left_eV_per_angstrom": 0.09, "dopants": {"Sn": {"effective_coordination_number": 4.6, "oxygen_bond_angstrom": 1.992, "share_of_its_oxygens_on_Si": 0.25, "share_of_its_oxygens_on_Hf": 0.5}, "Sr": {"effective_coordination_number": 4.79, "oxygen_bond_angstrom": 2.514, "share_of_its_oxygens_on_Si": 0.67, "share_of_its_oxygens_on_Hf": 0.22}}, "Si_O_Si_bridges": 43, "oxygens_on_one_Si": 10, "O_O_bonds": 0}, "structure_from_the_learned_potentials": {"cell_angstrom": [10.5, 10.5, 29.0], "elements": "O O O Si O O Si O O Si Si Si O O Si Si O Si O Si O Si Si Si O O Si O Si O O O Si Si O O Si O O Si O O Si O O O O O O O O O O Si O Si Si O O Si O O O O O O O O Si O O O O O O O Hf Hf Hf Hf Hf Hf O Hf O Hf O O O O Hf O Hf O O O Hf O O Hf O O O O O O Hf Hf O O O O Hf Hf O O O O O O O O O O Hf O O O O O Hf Hf Hf Hf O Hf O Hf O O O O O Hf O O Sr Sn Sr O O O O O Sn O Sr O O Sn Sr Sn O O", "tags": "10010000100000111011110111110010001010000100001011110011000110000111010121122221211111121222112222112211111121212121211121222121221122221212122111111111111111111111", "positions_angstrom": [[1.544, 9.992, 12.536], [1.394, 6.51, 7.337], [8.62, 4.161, 5.08], [0.383, 6.63, 10.995], [8.257, 10.079, 8.619], [5.277, 7.773, 5.551], [3.845, 8.242, 6.119], [9.301, 0.424, 6.518], [5.101, 8.333, 10.065], [4.896, 7.31, 8.83], [1.675, 0.043, 8.705], [8.517, 4.153, 8.208], [9.757, 8.275, 7.251], [2.667, 0.768, 7.668], [8.338, 10.388, 10.212], [7.069, 2.355, 11.137], [6.175, 1.84, 12.32], [6.628, 7.547, 6.405], [4.218, 6.008, 9.543], [2.761, 0.129, 11.647], [3.885, 2.149, 9.661], [10.446, 9.395, 12.281], [4.367, 3.67, 6.122], [5.579, 9.209, 11.335], [9.71, 9.768, 10.846], [9.849, 5.421, 11.47], [8.227, 5.205, 11.128], [0.207, 7.793, 12.118], [2.022, 5.938, 5.954], [6.277, 7.185, 7.972], [6.876, 10.007, 10.778], [3.202, 4.806, 5.988], [3.911, 0.792, 6.658], [8.727, 9.536, 7.169], [6.406, 2.586, 9.639], [3.847, 7.892, 7.723], [1.984, 3.046, 16.336], [3.892, 2.138, 5.7], [4.679, 3.568, 7.712], [0.535, 7.675, 8.057], [0.061, 2.708, 6.248], [7.94, 3.682, 11.666], [7.195, 4.681, 5.75], [7.486, 8.92, 6.338], [1.434, 8.998, 8.301], [0.747, 5.16, 5.238], [10.109, 0.757, 16.536], [3.81, 9.864, 5.877], [0.005, 7.125, 9.503], [8.428, 1.434, 10.782], [4.148, 6.562, 12.181], [2.765, 1.741, 11.966], [7.202, 4.192, 7.288], [10.064, 4.243, 5.899], [7.273, 6.287, 11.778], [3.482, 5.753, 10.989], [5.148, 2.332, 8.64], [7.341, 6.294, 5.689], [0.371, 0.977, 8.504], [2.825, 2.836, 10.655], [2.238, 10.47, 10.166], [2.702, 7.331, 5.365], [9.688, 4.899, 7.351], [8.979, 2.593, 8.324], [5.714, 4.137, 5.272], [1.899, 6.103, 10.956], [1.327, 3.117, 10.3], [8.199, 5.018, 9.52], [9.943, 1.676, 7.373], [3.583, 4.142, 11.322], [5.21, 1.019, 7.654], [6.136, 8.596, 12.716], [10.07, 0.749, 23.92], [3.038, 9.513, 20.194], [5.173, 7.307, 14.988], [1.32, 3.142, 21.904], [3.073, 4.56, 22.386], [1.32, 1.897, 23.492], [8.326, 7.142, 23.495], [10.142, 5.588, 18.723], [6.572, 4.561, 22.385], [8.326, 2.894, 19.772], [2.944, 4.339, 16.58], [8.296, 8.067, 19.84], [4.836, 9.435, 18.422], [3.154, 0.249, 18.365], [5.866, 4.764, 13.734], [8.332, 8.391, 21.913], [8.363, 6.566, 18.384], [1.322, 5.67, 22.105], [10.073, 9.806, 22.398], [1.324, 8.392, 21.912], [1.443, 2.845, 19.827], [10.058, 9.508, 20.273], [10.076, 8.438, 23.875], [3.072, 8.44, 23.868], [8.322, 1.895, 23.49], [3.07, 3.192, 23.861], [0.452, 3.625, 16.112], [6.474, 5.617, 18.412], [10.071, 3.191, 23.866], [4.821, 0.422, 22.102], [10.195, 1.752, 19.649], [6.413, 9.9, 16.454], [6.603, 9.551, 20.248], [3.084, 6.946, 19.895], [4.748, 8.073, 19.868], [3.002, 5.391, 18.381], [4.823, 5.674, 22.097], [3.085, 4.237, 20.227], [6.569, 3.191, 23.856], [4.841, 4.348, 18.45], [3.07, 9.808, 22.394], [6.553, 0.215, 18.472], [3.076, 5.997, 23.914], [6.615, 1.75, 20.011], [8.324, 0.418, 22.106], [9.975, 4.285, 20.324], [8.37, 2.799, 14.917], [6.797, 4.311, 20.083], [3.071, 0.752, 23.916], [6.465, 7.017, 19.975], [1.319, 0.42, 22.107], [4.819, 3.148, 21.902], [6.571, 9.809, 22.394], [8.158, 1.535, 18.039], [6.573, 5.998, 23.913], [2.296, 2.179, 14.998], [8.327, 3.142, 21.904], [8.324, 5.671, 22.102], [9.922, 0.114, 18.481], [4.843, 2.812, 19.756], [4.82, 1.898, 23.486], [4.825, 7.144, 23.492], [10.072, 5.996, 23.918], [10.073, 4.557, 22.39], [8.866, 3.962, 18.052], [1.323, 7.143, 23.496], [1.244, 9.716, 18.308], [6.574, 8.44, 23.866], [3.069, 1.667, 19.984], [4.823, 8.396, 21.91], [6.569, 0.751, 23.914], [1.345, 8.174, 19.743], [4.245, 10.059, 11.816], [5.657, 2.154, 15.239], [7.165, 0.399, 14.312], [4.93, 8.562, 16.456], [10.295, 2.742, 11.994], [4.824, 6.93, 17.874], [10.128, 7.023, 20.144], [2.009, 1.942, 17.64], [6.919, 5.19, 16.535], [3.284, 9.698, 16.447], [5.818, 6.681, 13.231], [8.324, 9.416, 18.338], [4.142, 2.95, 13.631], [1.266, 6.779, 18.164], [9.684, 10.039, 13.511], [9.363, 2.608, 16.615], [1.375, 10.448, 15.172], [6.642, 3.794, 15.271], [1.262, 4.313, 18.533], [4.871, 1.432, 18.209]]}, "structure_after_r2SCAN": {"cell_angstrom": [10.5, 10.5, 29.0], "elements": "O O O Si O O Si O O Si Si Si O O Si Si O Si O Si O Si Si Si O O Si O Si O O O Si Si O O Si O O Si O O Si O O O O O O O O O O Si O Si Si O O Si O O O O O O O O Si O O O O O O O Hf Hf Hf Hf Hf Hf O Hf O Hf O O O O Hf O Hf O O O Hf O O Hf O O O O O O Hf Hf O O O O Hf Hf O O O O O O O O O O Hf O O O O O Hf Hf Hf Hf O Hf O Hf O O O O O Hf O O Sr Sn Sr O O O O O Sn O Sr O O Sn Sr Sn O O", "tags": "10010000100000111011110111110010001010000100001011110011000110000111010121122221211111121222112222112211111121212121211121222121221122221212122111111111111111111111", "positions_angstrom": [[1.687, 9.864, 12.47], [1.394, 6.51, 7.337], [8.62, 4.161, 5.08], [0.478, 6.584, 10.983], [8.257, 10.079, 8.619], [5.277, 7.773, 5.551], [3.845, 8.242, 6.119], [9.301, 0.424, 6.518], [5.152, 8.316, 10.065], [4.896, 7.31, 8.83], [1.675, 0.043, 8.705], [8.517, 4.153, 8.208], [9.757, 8.275, 7.251], [2.667, 0.768, 7.668], [8.446, 10.29, 10.206], [7.175, 2.295, 11.045], [6.295, 1.726, 12.207], [6.628, 7.547, 6.405], [4.268, 5.984, 9.539], [2.892, 0.078, 11.615], [3.905, 2.15, 9.67], [10.575, 9.361, 12.168], [4.367, 3.67, 6.122], [5.683, 9.092, 11.374], [9.894, 9.71, 10.696], [9.998, 5.346, 11.438], [8.404, 5.118, 11.103], [0.251, 7.744, 12.11], [2.022, 5.938, 5.954], [6.277, 7.185, 7.972], [7.078, 9.786, 10.899], [3.202, 4.806, 5.988], [3.911, 0.792, 6.658], [8.727, 9.536, 7.169], [6.453, 2.576, 9.587], [3.847, 7.892, 7.723], [2.702, 2.473, 16.257], [3.892, 2.138, 5.7], [4.679, 3.568, 7.712], [0.535, 7.675, 8.057], [0.061, 2.708, 6.248], [8.094, 3.585, 11.588], [7.195, 4.681, 5.75], [7.486, 8.92, 6.338], [1.434, 8.998, 8.301], [0.747, 5.16, 5.238], [10.922, 0.298, 16.337], [3.81, 9.864, 5.877], [0.062, 7.088, 9.503], [8.498, 1.338, 10.716], [4.326, 6.41, 12.196], [2.934, 1.66, 12.012], [7.202, 4.192, 7.288], [10.064, 4.243, 5.899], [7.497, 6.253, 11.739], [3.572, 5.687, 10.999], [5.148, 2.332, 8.64], [7.341, 6.294, 5.689], [0.371, 0.977, 8.504], [2.857, 2.772, 10.734], [2.332, 10.468, 10.137], [2.702, 7.331, 5.365], [9.688, 4.899, 7.351], [8.979, 2.593, 8.324], [5.714, 4.137, 5.272], [2.02, 6.145, 10.977], [1.33, 2.98, 10.48], [8.237, 5.025, 9.506], [9.943, 1.676, 7.373], [3.63, 4.09, 11.345], [5.21, 1.019, 7.654], [6.156, 8.438, 12.771], [10.948, 0.17, 23.725], [3.889, 8.946, 20.006], [5.466, 6.812, 14.949], [2.198, 2.564, 21.71], [3.951, 3.981, 22.191], [2.198, 1.318, 23.297], [9.204, 6.563, 23.3], [10.995, 5.055, 18.511], [7.45, 3.982, 22.19], [9.175, 2.36, 19.583], [3.715, 3.754, 16.359], [9.174, 7.544, 19.641], [5.691, 8.907, 18.29], [4.002, -0.265, 18.266], [6.326, 4.513, 13.59], [9.21, 7.812, 21.718], [9.242, 6.084, 18.174], [2.2, 5.091, 21.91], [10.951, 9.227, 22.203], [2.202, 7.813, 21.717], [2.294, 2.309, 19.636], [10.924, 8.949, 20.056], [10.954, 7.859, 23.68], [3.95, 7.861, 23.673], [9.2, 1.316, 23.295], [3.948, 2.614, 23.666], [1.189, 3.105, 16.021], [7.381, 5.08, 18.209], [10.949, 2.612, 23.671], [5.699, -0.157, 21.907], [11.021, 1.215, 19.466], [7.198, 9.388, 16.26], [7.48, 8.978, 20.058], [3.934, 6.381, 19.689], [5.617, 7.489, 19.694], [3.888, 4.848, 18.175], [5.702, 5.095, 21.902], [3.987, 3.68, 20.002], [7.447, 2.612, 23.661], [5.732, 3.812, 18.2], [3.948, 9.229, 22.2], [7.41, -0.32, 18.317], [3.955, 5.418, 23.719], [7.488, 1.183, 19.836], [9.202, -0.161, 21.911], [10.827, 3.732, 20.108], [9.075, 2.53, 14.658], [7.63, 3.749, 19.899], [3.949, 0.173, 23.722], [7.345, 6.448, 19.773], [2.197, -0.159, 21.912], [5.697, 2.569, 21.707], [7.449, 9.23, 22.199], [8.958, 1.039, 17.814], [7.451, 5.419, 23.718], [2.995, 1.528, 14.981], [9.205, 2.564, 21.709], [9.202, 5.092, 21.907], [10.789, -0.387, 18.27], [5.716, 2.293, 19.563], [5.698, 1.319, 23.291], [5.703, 6.565, 23.297], [10.95, 5.417, 23.723], [10.951, 3.978, 22.195], [9.591, 3.48, 17.85], [2.201, 6.564, 23.302], [2.087, 9.19, 18.097], [7.452, 7.861, 23.671], [3.933, 1.132, 19.856], [5.701, 7.817, 21.715], [7.447, 0.172, 23.72], [2.192, 7.621, 19.534], [4.367, 9.987, 11.817], [6.288, 1.925, 15.108], [7.415, 0.047, 14.086], [5.704, 8.088, 16.367], [10.318, 2.393, 12.215], [5.695, 6.403, 17.722], [11.003, 6.458, 19.946], [2.776, 1.438, 17.602], [7.752, 4.896, 16.254], [4.128, 9.301, 16.341], [6.057, 6.438, 13.141], [9.184, 8.923, 18.146], [4.534, 2.778, 13.653], [2.112, 6.266, 17.934], [9.75, 10.136, 13.268], [10.04, 2.107, 16.365], [2.182, 9.814, 15.102], [7.303, 3.53, 15.008], [2.138, 3.814, 18.372], [5.715, 0.9, 18.052]]}, "run_times": ["melt and quench of 2 cells with the learned potential PET-MAD, 64 runs (164 atoms): 2,154 to 6,388 s each on 4 vCPUs (AMD EPYC, Intel Xeon).", "r²SCAN relaxation, 127 runs (164 atoms): 113 to 1,072 s each on 16 vCPUs (AMD EPYC, Intel Xeon).", "HSE06 single point, 3 runs (164 atoms): 432 to 1,224 s each on 16 vCPUs (AMD EPYC, Intel Xeon)."]}